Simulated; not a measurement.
{"step": "CH3CHCHC* → CH2CHCHC* + H*", "face": "Ni(111)", "about": "Part of a network of reactions for the thermal atomic layer deposition of Ni on itself. The slab was cut from the crystal at rev-vdW-DF2's lattice (a = 3.497 Å), and is 6.1 Å thick, with its lowest 50% of atoms held. It's a magnet in rev-vdW-DF2, with up to 0.7 μB on an atom, and the learned potentials that proposed its structures take no spin. In rev-vdW-DF2's tests of this slab with Cl, CO and an adatom, a finer k-mesh than the energies' moved an energy of adsorption by up to 0.01 eV (0.8%), a wider cell (where the site was the same) by 0.007 eV (0.4%), and more held layers by 0.01 eV (0.6%), where the percentages are of those energies' mean size. r²SCAN+rVV10 makes the clean slab a stronger magnet than rev-vdW-DF2 does (0.81 μB an atom against 0.65), and can stand apart on it: counted from CH₄ and H₂, it puts a C atom 0.48 eV higher, against at most 0.13 on the pure metals without spin.", "method": "Plane-wave PAW DFT in our DFT code. rev-vdW-DF2 made the structures and vibrations, from starts that learned potentials proposed, and r²SCAN+rVV10, optB88-vdW and RPBE are single points on those structures. optB88-vdW is close kin to rev-vdW-DF2, so their agreement shows little, and RPBE has no dispersion, so it binds large fragments too weakly. A star marks what is adsorbed. Each fragment is alone in its cell on a clean face, where a film that grows is crowded and rough. Energies are electronic, with no zero-point energy unless they say so. The slab is Ni64, with its lowest 32 atoms held, in a cell of 0.85 nm² by 22.5 Å, with a dipole correction. Its k-mesh is 2×2 shifted for structures and 3×3 shifted for energies, which are extrapolated from a Gaussian smearing of 0.2 eV. Each energy had a search for lower electronic states. rev-vdW-DF2's also tested for a magnet, and the other methods have spin only where it found one. Wavenumbers are with the slab held still, so by the reduced mass the stretch of a bond to one of its atoms is too low, by up to about half where that atom is much the lighter. Reactants and products are each at their lowest found, and apart, from runs that aren't among those timed here. Atoms count as bonded within 1.22 times the sum of their covalent radii plus 0.1 Å, and hollows of different stacking aren't told apart.", "search": "The learned potential PET-MAD began 18 scans and 40 guesses with the bonds half made, and refined the lowest, which it also tried at 24 other places. Another learned potential climbed from 32 copies of the lowest tops. DFT tried 4 of the lowest paths, and a lower one may exist. Moves between sites and conformers are taken to be faster than the step. One calculator jumped between all these structures, which is the likely cause of any warning on its trajectory's energy.", "known_errors": ["Against 15 barriers of small molecules on Ru, Rh, Ir and NiAl, derived from measurements (three are those of functionals that match molecular beams, one of them RPBE), the mean absolute error was 0.41 eV (46% of the mean size) in rev-vdW-DF2, 0.50 (55%) in r²SCAN+rVV10, 0.35 (39%) in optB88-vdW and 0.16 (18%) in RPBE. On average rev-vdW-DF2 put the 7 from the gas 0.56 eV (77%) too low, the 5 splittings on the surface 0.29 eV (31%) too low and the 3 recombinations 0.28 eV (22%) too high. In rev-vdW-DF2, 29 differences between them of over 0.2 eV (0.87 on average) were 58% off, and 86% had the right sign. So rev-vdW-DF2 missed our pass mark (0.2 eV and 25%, with differences under 50% off and 85% right in sign). RPBE met it. Trends between faces are barely tested. No measured case had a halogen, a precursor or a large ligand, or was on Mo or a silicide.", "A random 162 steps were searched again on PET-MAD alone, about three times as hard and from another seed. In rev-vdW-DF2 its top was over 0.1 eV lower (about 14% of a typical barrier) in 24, and that much higher in 11. Only 10 of the lower ones were converged saddles that lead to the products, and those were at most 0.5 eV lower.", "As a test of the program alone, VASP made r²SCAN+rVV10 single points on the same structures for 1099 steps of smaller fragments without spin. Its barriers differed from our DFT code's by a mean 0.004 eV (0.6% of their mean size), and by at most 0.03."], "outcome": "The top is a saddle that was converged on DFT's forces, with a negative curvature along its mode. DFT relaxations from its two sides gave the structures before and after it. Those could stop at 0.05 eV/Å, so either may be a shelf and no true minimum.", "top_above_the_reactants_eV": {"rev-vdW-DF2": 0.42, "r²SCAN+rVV10": 0.35, "optB88-vdW": 0.53, "RPBE": 0.62, "range": "0.27 eV, 56% of their mean size (0.18 eV without RPBE)"}, "reaction_energy_eV": {"rev-vdW-DF2": -0.34, "r²SCAN+rVV10": -0.47, "optB88-vdW": -0.24, "RPBE": -0.06, "range": "0.41 eV, 148% of their mean size (0.23 eV without RPBE)", "signs": "agree"}, "rates": {"about": "By transition-state theory, at kT/h over the highest in free energy of the top and the two sides, with no tunnelling, diffusion or count of equivalent paths. Where two fragments meet, a constant is per site, and is to be multiplied by both coverages. The adsorbate's atoms vibrate harmonically on a rigid slab, with imaginary modes and those under 50 cm⁻¹ raised to that, which understates the entropy of what is loosely bound.", "°C": [200, 300, 400], "forward": {"rev-vdW-DF2_zero_point_change_to_the_top_eV": -0.12, "rev-vdW-DF2_prefactor_over_the_top_at_300_°C_per_s": "2.4e+12", "log10_rate_constant_per_s": {"rev-vdW-DF2": [9.1, 9.7, 10.1], "r²SCAN+rVV10": [9.9, 10.3, 10.6], "optB88-vdW": [8.0, 8.8, 9.3], "RPBE": [7.0, 8.0, 8.7], "range": [2.9, 2.3, 1.9], "range_without_RPBE": [1.9, 1.5, 1.3]}}, "backward": {"rev-vdW-DF2_zero_point_change_to_the_top_eV": 0.0, "rev-vdW-DF2_prefactor_over_the_top_at_300_°C_per_s": "9.0e+12", "log10_rate_constant_per_s": {"rev-vdW-DF2": [4.8, 6.3, 7.3], "r²SCAN+rVV10": [4.2, 5.7, 6.8], "optB88-vdW": [4.8, 6.3, 7.3], "RPBE": [5.7, 7.0, 7.9], "range": [1.5, 1.3, 1.1], "range_without_RPBE": [0.6, 0.6, 0.5]}}}, "in_rev-vdW-DF2": {"apart": {"CH3CHCHC*": "C to 3 Ni; C to 1 Ni (×2)", "CH2CHCHC*": "C to 3 Ni; C to 1 Ni (×2); C to 2 Ni", "H*": "H to 3 Ni"}, "along_the_path": {"before": {"eV_against_the_top_on_the_structures_mesh": -0.02, "parting_C6–H7_Å": 1.19, "bonded": "C to 3 Ni; C to 1 Ni (×3); H to 1 Ni"}, "top": {"eV_against_the_top_on_the_structures_mesh": 0.0, "parting_C6–H7_Å": 1.34, "bonded": "C to 3 Ni; C to 1 Ni (×3); H to 1 Ni"}, "after": {"eV_against_the_top_on_the_structures_mesh": -0.34, "parting_C6–H7_Å": 2.2, "bonded": "C to 3 Ni; C to 1 Ni (×3); H to 3 Ni"}}, "at_the_top": {"bonds_to_the_slab_Å": {"C1–Ni(s)": [1.83, 1.84, 1.93], "C2–Ni(s)": [2.06], "C4–Ni(s)": [2.09], "C6–Ni(s)": [2.12], "H7–Ni(s)": [1.65]}, "own_bonds_Å": {"C1–C2": 1.41, "C2–H3": 1.1, "C2–C4": 1.46, "C4–H5": 1.1, "C4–C6": 1.47, "C6–H7": 1.34, "C6–H8": 1.1, "C6–H9": 1.1}, "bader_charge_e": -0.52, "bader_charges_e": {"C1": -0.44, "C2": -0.07, "H3": 0.06, "C4": -0.1, "H5": 0.05, "C6": -0.09, "H7": -0.04, "H8": 0.06, "H9": 0.07}, "work_function_eV": {"clean": 5.33, "with_it": 4.4}, "d_band_centre_of_the_bonded_atoms_when_clean_eV": -1.46, "moment_of_the_cell_μB": {"clean": 41.45, "with_it": 39.34}, "largest_move_of_a_slab_atom_Å": 0.29, "wavenumbers_cm-1": "464i 103 179 243 298 374 433 441 499 557 645 772 870 911 970 1110 1135 1150 1185 1328 1355 1398 1473 2987 3011 3024 3068", "structure_Å": "C1 0.00 0.00 1.20; C2 -1.07 0.41 2.03; H3 -1.01 1.32 2.64; C4 -2.28 -0.40 2.13; H5 -3.16 0.13 2.51; C6 -2.27 -1.85 2.34; H7 -2.45 -2.67 1.29; H8 -3.13 -2.22 2.91; H9 -1.31 -2.26 2.67; Ni(s) 1.26 0.76 0.12; Ni(s) 0.07 -1.41 0.03; Ni(s) -1.29 0.82 0.03; Ni(s) -2.51 -1.36 0.29"}}, "run_times": ["a search for a fragment's poses with the learned potential PET-MAD (73 atoms): 550 s on 16 vCPUs (Intel Xeon).", "a search for a step's saddles with the learned potential PET-MAD (73 atoms): 990 s on 16 vCPUs (AMD EPYC).", "rev-vdW-DF2 search for a saddle and its ends in our DFT code, with the learned potential PET-MAD choosing the steps, 2 runs (73 atoms): 483 to 902 s each on 16 vCPUs (AMD EPYC).", "rev-vdW-DF2 relaxation of a slab in our DFT code (64 atoms): 78 s on 16 vCPUs (AMD EPYC).", "rev-vdW-DF2 single point on a slab in our DFT code, with a search for lower electronic states, 3 runs (64 to 73 atoms): 134 to 168 s each on 16 vCPUs (AMD EPYC, Intel Xeon).", "r²SCAN+rVV10 single point on a slab in our DFT code, with a search for lower electronic states, 2 runs (64 to 73 atoms): 469 to 550 s each on 16 vCPUs (AMD EPYC, Intel Xeon).", "optB88-vdW single point on a slab in our DFT code, with a search for lower electronic states, 2 runs (64 to 73 atoms): 158 to 196 s each on 16 vCPUs (AMD EPYC).", "RPBE single point on a slab in our DFT code, with a search for lower electronic states, 2 runs (64 to 73 atoms): 115 to 316 s each on 16 vCPUs (AMD EPYC, Intel Xeon).", "searches for saddles and their ends with a learned potential, and not DFT (73 atoms): 14 s on one shared H100.", "rev-vdW-DF2 force constants of an adsorbate by finite differences in our DFT code, 2 runs (73 atoms): 573 to 1,620 s each on 16 vCPUs (AMD EPYC, Intel Xeon)."]}